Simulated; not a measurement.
{"formula": "SrMg11Ag", "space_group": "C2/m", "property": "surface energy and work function", "of": {"face": "(0 1 0)", "terminations": ["SrMgAg, with 2 Mg at 1.57 Å beneath it as cut", "2 Mg, with 2 Mg at 0.99 Å and 2 Mg at 2.10 Å beneath it as cut"]}, "method": {"name": "r²SCAN on a slab", "program": "dft", "known_error": "In our r²SCAN tests, work functions were 0.2 eV too low on average and up to 0.7 (37 faces of 16 crystals), and five elements' mean surface energies within 21% of measurement; compounds' are untested."}, "notes": ["The surface stress is rough: in our test on one face of a metal, it went from 0.8 to 1.9 N/m with the mesh and the thickness.", "The slab's two sides differ, so its energy and stress are their means, and any pair of numbers is in the order of the terminations.", "The slab is bare and stoichiometric. A learned potential (PET-OMat) chose its cut and starting positions, from which r²SCAN relaxed it, with its middle held. A reconstruction may have been missed, and no other thickness was tried."], "structure": {"cell": {"a": 5.783, "b": 14.665, "c": 7.82, "beta": 110.49}, "sites": [["Sr", "2a", 0, 0, 0], ["Mg", "2c", 0, 0, 0.5], ["Mg", "4e", 0.25, 0.25, 0], ["Mg", "8j", 0.1015, 0.3932, 0.2237], ["Mg", "8j", 0.1795, 0.1745, 0.3587], ["Ag", "2d", 0, 0.5, 0.5]], "relaxed_in": "r²SCAN", "starting_structure": "a calculated one from the Alexandria database", "slab": {"atoms": 26, "thickness_A": 14.7, "surface_cell": {"a": 5.78, "b": 7.82, "gamma": 110.5}}}, "values": {"mean_surface_energy_J_per_m2": 0.81, "work_function_eV": [3.04, 3.56], "mean_tensile_surface_stress_averaged_over_directions_N_per_m": 0.4, "outer_atoms_move_out_from_slab_middle_A": [{"Sr": -0.07, "Mg": 0.08, "Ag": -0.34}, {"Mg": -0.11}]}, "ground_state": {"method": "r²SCAN", "program": "dft", "energy_above_hull_meV_per_atom": 9, "magnetic_order": "none"}, "notes_on_the_results": {"notes": ["The cut breaks 18.9 Sr–Mg (3.65 to 3.94 Å), 14.2 Mg–Mg (2.99 to 3.13 Å) and 9.4 Mg–Ag (2.89 to 3.13 Å) bonds per nm², for the two new faces together.", "Another cut of this face gives 0.83 J/m², as the mean of its two sides.", "Another cut of this face gives 0.84 J/m²."]}, "run_times": {"this_property": ["The learned potential PET-OMat, first guess at the structure, which DFT may not use (13 atoms): 9 s on 4 vCPUs (AMD EPYC).", "The learned potential PET-OMat, screening and relaxations of candidate slabs, 3 runs (at most 112 atoms): from 60 s (1 face) to 4.7 min (13 faces) on 16 vCPUs (AMD EPYC), summing to 6.8 min.", "r²SCAN relaxation in a fixed cell, 7 runs (cell with vacuum): from 65 s (26 atoms, 49 k-points, 4 steps) to 3.4 min (52 atoms, 21 k-points, 5 steps) on 16 vCPUs (Intel Xeon), summing to 15 min.", "r²SCAN single point, 13 runs: from 61 s (13 atoms, 637 k-points) to 4.4 min (52 atoms, 35 k-points, cell with vacuum) on 16 vCPUs, summing to 25 min.", "Together these used 13 vCPU-hours.", "These runs were for 7 cuts of its faces together."]}}